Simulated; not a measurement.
{"formula": "CaMn2I6", "space_group": "P-31m", "property": "effective masses", "method": {"name": "r²SCAN+U+rVV10 without spin–orbit coupling or phonons, as the bare bands' conductivity masses, averaged over each edge's carriers at 300 K", "program": "The DFT code and BoltzTraP2 26.3.1"}, "notes": ["A carrier's mass is the harmonic mean over directions.", "The distance to the next band is the least at one k-point, among the states within 0.1 eV of the edge.", "Spin–orbit coupling on its heavy atoms can change the masses markedly.", "The moments are held in their order, which a real crystal may have lost at 300 K. Another order, even of nearly the same energy, can halve or double a heavy mass.", "Values are capped at 50 mₑ. A heavier mass is only rough, and the interpolation's noise can make it far too light.", "These masses can depend strongly on the U, and with the same U two codes differed by a quarter in one of our tests. Real carriers in such a crystal may hop as small polarons, which are left out.", "The remaining notes are on the crystal's structure and ground state.", "In our tests on five chlorides and bromides, the gap in r²SCAN with a U was up to 1.5 eV too narrow.", "With spin–orbit coupling a gap in r²SCAN+U+rVV10 is usually too narrow, so it needn't be nearer the real one than the gap without.", "r²SCAN+U+rVV10 can choose the wrong magnetic order, or give one to a crystal that really has none."], "caution": "Some of these results are doubtful; see the notes after them.", "values": {"electron_mass_mₑ": 1.7, "electron_masses_by_direction_mₑ": {"in the ab plane": 1.1, "along c": "over 50"}, "electron_density_of_states_mass_mₑ": 5.1, "effective_density_of_conduction_states_at_300_K_per_cm3": 2.9e+20, "distance_to_the_next_conduction_band_of_its_spin_eV": 0.0, "hole_mass_mₑ": 3.3, "hole_masses_by_direction_mₑ": {"in the ab plane": 2.2, "along c": "over 50"}, "hole_density_of_states_mass_mₑ": 9.9, "effective_density_of_valence_states_at_300_K_per_cm3": 7.8e+20, "distance_to_the_next_valence_band_of_its_spin_eV": 0.0}, "structure": {"cell": {"a": 7.362, "c": 6.933}, "sites": [["Ca", "1a", 0, 0, 0], ["Mn", "2c", "1/3", "2/3", 0], ["I", "6k", 0.3513, 0, 0.2456]], "relaxed_in": "r²SCAN+U+rVV10 (U = 1.7 eV on Mn)", "starting_structure": "a guess, made by putting other elements into another crystal's structure, and relaxing or resizing it with learned potentials"}, "ground_state": {"method": "r²SCAN+U+rVV10", "program": "dft", "energy_above_hull_meV_per_atom": 11, "magnetic_order": "antiferromagnetic"}, "notes_on_the_results": {"notes": ["Electrons: 1.10 mₑ in the ab plane and 310 along c, with a harmonic mean of 1.65. Their density-of-states mass, with all bands and valleys, is 5.14 mₑ. At the edge's own wavevector, the next band of its spin lies 0.32 eV higher. Among the states within 0.1 eV of the edge, that vertical distance falls to zero.", "Holes: 2.24 mₑ in the ab plane and 120 along c, with a harmonic mean of 3.33. Their density-of-states mass, with all bands and valleys, is 9.93 mₑ. At the edge's own wavevector, the next band of its spin lies 0.19 eV lower. Among the states within 0.1 eV of the edge, that vertical distance falls to zero.", "The magnetic cell is twice as large as the crystal's primitive cell. That folds the bands, so the next band can be the same one, brought from another wavevector.", "The remaining notes are on the crystal's structure and ground state.", "The ground state's band edges weren't searched for again with spin–orbit coupling, so its gap with that may be too wide."], "on_the_method": {"known_error": "We have no test on magnets or on bands as narrow as its holes', whose masses depend strongly on the functional and the U, and whose real carriers often hop as small polarons."}}, "run_times": {"this_property": ["r²SCAN+U+rVV10 single point with band energies, 6 runs (18 atoms, 75 k-points, spin-polarised): from 16 s (bands at 1 k-point) to 2.9 min (bands at 320 k-points) on 16 vCPUs (Intel Xeon), summing to 9.9 min.", "BoltzTraP2, band interpolation and Boltzmann transport (18 atoms, 28 bands, 350 irreducible k-points): 5 s on 4 vCPUs (AMD EPYC).", "Together these used 2.6 vCPU-hours."]}}